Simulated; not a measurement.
{"formula": "Pd3Te2", "space_group": "Cmcm", "property": "orbital make-up of the electronic states", "method": {"name": "r²SCAN, with Löwdin's projections of the states", "program": "our DFT code", "known_error": "In our tests on 61 crystals, our DFT code and VASP agreed within 0.05 eV on a centre and 1 point on a share nine times in ten, but another choice of orbitals often changes a share by 10 to 60% of itself, and typically moves a centre by 0.1 eV, or by 0.3 for an early metal's d and 0.7 for a metal's p."}, "notes": ["Our DFT code projects the states on free atoms' orbitals, made orthogonal by Löwdin's method, and our own script averages over energy, so counts and shares are approximate.", "A shell's centre is the mean energy of the middle 80% of its filled states, over all its element's atoms, and its marks are the means around their 10% and 90% points. Its count includes its share of the bonds, so a formally empty shell has one too.", "Energies are from the Fermi level, and states are counted down to −12 eV, or −17 for Te 5s and Te 5p. A shell may have gaps between its marks, so its centre is a mean and needn't be a level. Weight in a distant band can pull a mark far out, and the centre too.", "Densities of states are of both spins, and are converged to about 5%, except beside narrow peaks and in dips. Those at the Fermi level are averaged over about 0.1 eV, so beside a steep edge they take in its tail.", "The rest of the states lies in shells that aren't named, such as most elements' outer s, or in no orbital, as between the atoms. Most metals' empty p shells aren't projected on, so their neighbours' counts and shares take in part of that weight.", "These states are calculated without spin–orbit coupling, which would split Te 5p.", "The remaining notes are on the crystal's structure and ground state.", "A real form can lie above another if it is made at high pressure or temperature. DFT can also misrank two forms, as r²SCAN puts rutile above anatase, and hcp Co above bcc."], "structure": {"cell": {"a": 3.903, "b": 12.818, "c": 7.932}, "sites": [["Pd", "4c", 0, 0.4655, 0.25], ["Pd", "8f", 0, 0.3381, 0.5688], ["Te", "4a", 0, 0, 0], ["Te", "4c", 0, 0.2578, 0.25]], "relaxed_in": "r²SCAN", "starting_structure": "a calculated one from the Materials Project"}, "values": {"filled_shells": {"Pd 4d": {"electrons_per_atom": 9.3, "centre_eV": -3.0, "lower_mark_eV": -5.0, "upper_mark_eV": -1.4}, "Te 5s": {"electrons_per_atom": 1.8, "centre_eV": -12.14, "lower_mark_eV": -13.1, "upper_mark_eV": -5.5}, "Te 5p": {"electrons_per_atom": 4.1, "centre_eV": -4.24, "lower_mark_eV": -6.2, "upper_mark_eV": -0.7}}, "states_at_the_fermi_level_per_eV_per_atom": 0.53, "mean_states_per_eV_per_atom_in_ranges_from_the_fermi_level": {"−1.5 to 0 eV": 0.67, "−0.3 to 0 eV": 0.63, "0 to 0.3 eV": 0.45, "0 to 1.5 eV": 0.48}, "shares_at_the_fermi_level_percent": {"Te 5p": 46, "Pd 4d": 44, "Te 5s": 3, "the rest": 7}, "states_at_the_fermi_level_per_eV_per_atom_of_its_element": {"Pd 4d": 0.39, "Te 5s": 0.045, "Te 5p": 0.61}}, "ground_state": {"method": "r²SCAN", "program": "our DFT code", "energy_above_hull_meV_per_atom": 63, "magnetic_order": "none"}, "notes_on_the_results": {"notes": ["Within 1.5 eV of the Fermi level the density of states, per eV and atom and averaged over about 0.1 eV, is highest (1.00) at −1.20 eV. Within 1.5 eV of the Fermi level it is lowest (0.35) at the upper end of that range.", "The remaining notes are on the crystal's structure and ground state.", "The crystal lies 63 meV per atom above another structure of this formula, one from OQMD in space group R32."]}, "run_times": {"this_property": ["Our DFT code, r²SCAN single point with density of states (10 atoms, 500 k-points, 2,916-point k-mesh for the density of states): 48 s on 16 vCPUs (Intel Xeon)."]}}